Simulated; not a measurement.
{"formula": "Ba3Cu", "space_group": "P4/mmm", "property": "Bader charges", "method": {"name": "r²SCAN, with Bader's analysis of the density", "program": "our DFT code", "known_error": "In our tests on over 100 crystals, our DFT code's and VASP's mean charges of an element differed by 0.01 e in the median, and by about 0.3 e at most, in perchlorates, where our DFT code's match a calculation with all the electrons."}, "notes": ["Sites are numbered by element in the order of the structure's list, and are given only where an element's atoms differ by 0.05 e or more.", "A Bader charge is not an oxidation state: in a salt it's usually smaller, and in an alloy it also counts how the atoms share the space.", "Our own script averages the atoms' charges, and gives any maximum of the density on a bond between two like atoms of a non-metal or metalloid to those atoms.", "Electrons between the atoms, as in an electride, count as an atom's unless the density has a maximum there."], "caution": "The crystal's structure or ground state is in some doubt; see the notes after the results.", "structure": {"cell": {"a": 4.077, "c": 11.147}, "sites": [["Ba", "1a", 0, 0, 0], ["Ba", "2h", 0.5, 0.5, 0.3343], ["Cu", "1b", 0, 0, 0.5]], "relaxed_in": "r²SCAN", "starting_structure": "a calculated one from the Alexandria database"}, "values": {"mean_charges_e": {"Ba": 0.48, "Cu": -1.43}, "charges_of_unlike_sites_e": {"Ba1": -0.1, "Ba2": 0.77}, "mean_basin_volumes_Å3": {"Ba": 48.7, "Cu": 39.2}}, "ground_state": {"method": "r²SCAN", "program": "our DFT code", "energy_above_hull_meV_per_atom": 69, "magnetic_order": "ferromagnetic", "kind_of_order_is_decided_in_this_method": false}, "notes_on_the_results": {"notes": ["The remaining notes are on the crystal's structure and ground state.", "Another structure of this formula, one from Alexandria in space group Cmcm, lies 13 meV per atom below the crystal.", "DFT often gives a metal weak moments that the real one lacks, so this one's may not be real."]}, "run_times": {"this_property": ["Our DFT code, r²SCAN single point with Bader charges (4 atoms, 1,152 k-points, spin-polarised): 2.3 min on 4 vCPUs (Intel Xeon)."]}}